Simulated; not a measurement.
{"formula": "Fe6O7F5", "space_group": "C2", "property": "magnetic ordering temperature, exchange couplings and magnons", "method": {"name": "r²SCAN linear response, with a classical Monte Carlo", "program": "The DFT code and UppASD 6.0.2"}, "notes": ["The spins are turned slightly, with all the electrons free to relax, and the energy is mapped on E = −Σ J e·e over pairs of unit vectors, so a positive J favours parallel spins.", "The response leaves out the U with which the crystal was relaxed.", "The Curie–Weiss temperature is much rougher than an ordering temperature, and can have the wrong sign where couplings compete.", "A coupling's neighbours are the number of such pairs that an atom of its first site has, on average.", "An element's sites are numbered as they come in the structure.", "The remaining notes are on the crystal's structure and ground state.", "In our tests on oxides, the gap in r²SCAN with a U missed measured ones by 0.5 eV on average, and was about as often too wide as too narrow.", "r²SCAN+U can choose the wrong magnetic order, or give one to a crystal that really has none."], "caution": "Some of these results are doubtful; see the notes after them.", "values": {"curie_temperature_K": 362, "mean_field_temperature_K": 821, "curie_weiss_temperature_K": -1100, "model_keeps_the_order": true, "magnon_bandwidth_meV": null, "mean_spins_with_what_they_induce_μB": {"Fe1": 4.73, "Fe2": 3.86, "Fe3": 4.73, "Fe4": 4.66}, "chief_couplings": [{"pair": "Fe2–Fe4", "distance_Å": 2.9, "neighbours": 2, "spins": "parallel", "J_meV": -26.4}, {"pair": "Fe1–Fe3", "distance_Å": 2.99, "neighbours": 2, "spins": "parallel", "J_meV": -28.8}, {"pair": "Fe3–Fe3", "distance_Å": 2.99, "neighbours": 1, "spins": "parallel", "J_meV": 1.6}, {"pair": "Fe4–Fe4", "distance_Å": 3.19, "neighbours": 1, "spins": "parallel", "J_meV": -24.5}, {"pair": "Fe1–Fe4", "distance_Å": 3.35, "neighbours": 2, "spins": "opposed", "J_meV": -61.2}, {"pair": "Fe1–Fe4", "distance_Å": 3.47, "neighbours": 2, "spins": "opposed", "J_meV": -51.7}, {"pair": "Fe3–Fe4", "distance_Å": 3.41, "neighbours": 1, "spins": "opposed", "J_meV": -81.3}, {"pair": "Fe3–Fe4", "distance_Å": 3.47, "neighbours": 1, "spins": "opposed", "J_meV": -50.5}, {"pair": "Fe3–Fe4", "distance_Å": 3.52, "neighbours": 1, "spins": "opposed", "J_meV": -41.7}, {"pair": "Fe2–Fe3", "distance_Å": 3.52, "neighbours": 2, "spins": "opposed", "J_meV": -15.1}]}, "structure": {"cell": {"a": 9.09, "b": 6.402, "c": 7.495, "beta": 115.72}, "sites": [["Fe", "2a", 0, 0, 0], ["Fe", "2b", 0, 0.0325, 0.5], ["Fe", "4c", 0.1599, 0.5352, 0.6804], ["Fe", "4c", 0.1893, 0.539, 0.1497], ["O", "2a", 0, 0.7109, 0], ["O", "4c", 0.1515, 0.228, 0.6583], ["O", "4c", 0.1524, 0.8397, 0.6598], ["O", "4c", 0.227, 0.0282, 0.0395], ["F", "2a", 0, 0.3232, 0], ["F", "4c", 0.074, 0.5312, 0.3737], ["F", "4c", 0.1082, 0.0323, 0.2992]], "relaxed_in": "r²SCAN+U (U = 2.5 eV on Fe)", "starting_structure": "a calculated one from the Materials Project"}, "ground_state": {"method": "r²SCAN+U", "program": "dft", "energy_above_hull_meV_per_atom": 48, "magnetic_order": "ferrimagnetic"}, "notes_on_the_results": {"notes": ["In this calculation it is an insulator. The moments on O2 (0.12 μB), O4 (0.12 μB) and F2 (0.13 μB) count as induced, and not as spins. Induced moments are by Hirshfeld's partitioning.", "All of one atom's couplings add up to: Fe1 +200, Fe2 +28.4, Fe3 +180, Fe4 +242 meV. In such a sum each counts as positive where it favours this order. The model fades them out between 7 and 14 Å, and each sum is of the faded ones, though the chief couplings are given whole. Couplings that aren't listed change these sums markedly. In the model, parallel spins lie 229 meV per spin above this order, with the structure held.", "This order isn't quite stable in the model, but cooling it in UppASD finds nothing that is lower by a thousandth of its energy.", "Near its ordering temperature its more weakly coupled spins have lost most of their order, which loosens the ties among the rest. So that temperature is from a second Monte Carlo, on a larger sample that is shaped for the stiffness left there. It is only an estimate, and may be the temperature at which the order spreads across one of that sample's layers. In a ferrimagnet the Curie–Weiss temperature describes only the susceptibility far above the transition, and says little about the transition itself.", "Since this order isn't stable in the model, it has no magnons.", "The response is on a k-mesh of 144 points, with a smearing of 0.05 eV.", "With the same couplings, quantum spins that all had one S would have mean-field and Curie–Weiss temperatures (S + 1)/S times as large as these classical ones. But the model's moments differ in size, and if the real spins do too, no such factor holds.", "For Cr, Mn, Fe and Ni, r²SCAN's couplings are usually too strong (judging by Alaei et al., arXiv:2504.15764). Classical spins order too low, which partly hides that in the temperature."]}, "run_times": {"this_property": ["r²SCAN single point (18 atoms, 75 k-points, spin-polarised, light settings): 84 s on 4 vCPUs (AMD EPYC).", "r²SCAN single point with exchange couplings (18 atoms, 144 k-points, spin-polarised): 9.1 min on 16 vCPUs (Intel Xeon).", "UppASD, classical Heisenberg Monte Carlo temperature scan with the model's ground state (6 spins and 1,042 couplings per cell, supercells of some thousands of spins): 4.0 min on 2 vCPUs (AMD EPYC).", "UppASD, classical Heisenberg Monte Carlo temperature scan on a larger sample (a supercell of some tens of thousands of spins): 11 min on 4 vCPUs (Intel Xeon).", "Together these used 3.4 vCPU-hours."]}}